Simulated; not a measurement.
{"material": "amorphous Ti₀.₉Sc₀.₁O₁.₉₅ on 4H-SiC", "family": "amorphous insulators on GaN and silicon carbide", "design": {"channel": "4H-SiC", "host": "Ti", "guest": "Sc", "share": 0.1, "nitrogen": 0}, "what": "band alignment of amorphous Ti₀.₉Sc₀.₁O₁.₉₅ on 4H-SiC(0001)", "method": "The line-up is the mean of 10 stacks in r²SCAN, and the insulator's edges are the median of 6 vibrating cells in dielectric-dependent PBE0. All were quenched with the learned potential PET-MAD. The channel's edges are HSE06's, with spin–orbit coupling. The code is our DFT code, but for the channel's lattice and spin–orbit shift and the permittivity, which are VASP's. The interfaces are abrupt, with no interlayer. A stack has a gap if r²SCAN gives it over 0.3 eV at its one k-point. The others are averaged in, and the barriers are unsound if they are the majority. VASP is version 6.6.1, in our patched build r9 for the channel, and our patched build r10 for the permittivity. Stacks and cells of the glass are tested by their structures, with limits of our own, and those that fail are left out of the means. A stack fails if no chain of bonds leads through its insulator, if it holds a molecule of N₂, or if it partly crystallised. A cell of the glass fails for either of the last two reasons, and also counts as partly crystallised if neighbouring cations' bond-order vectors q₆ overlap by over 0.5 on average. One with a bond between two anions is also run in r²SCAN on 2×2×2 k-points, and fails unless it has a gap of at least 0.5 eV there. Any that fail several tests are counted under only one. The method's own check against measurements was made without these tests. In 1 of the 6 cells of the glass that count, the relaxation stopped with a force of over 0.1 eV/Å left. The largest is 0.51 eV/Å. In 4 of the 6 cells of the glass that count, the conduction edge passes over a different number of empty levels in the snapshot than at rest, so its shift with the vibrations is partly a change of level. PET-MAD gives forces in two ways, as the gradient of its energy and by a quicker direct prediction, which needn't agree with it. The glass alone was quenched with the gradient. The stacks, and the glasses in the method's own check against measurements, were quenched with the direct forces. On average, the middles of the stacks' films are 89% as dense as the glass. The optical permittivity is from r²SCAN in VASP.", "check_against_measurements": {"summary": "Barriers for holes were compared with 18 photoemission values from three groups, mostly of simple oxides on GaN. A change of insulator within one group's values was 0.63 eV off, against 1.03 eV for predicting no change, but among the metal oxides alone it was hardly better than predicting no change. Barriers for electrons failed the same check (1.6 eV off, no better than no change), and oxynitrides, the interface's own dipole and the other properties are unchecked.", "properties": {"barrier for holes": {"bar": "missed, with an error in a change of 0.63 eV, where 0.5 was allowed and predicting no change gives 1.03", "least_change_taken_as_resolved": "0.65 eV"}}, "failed": {"barrier for electrons": "an error in a change of 1.63 eV, against a bar of 0.50 and 1.60 for predicting no change"}}, "known_limit": "Against 12 measured cases on GaN and SiC, ten of this method's conduction edges were within about 0.8 eV, as often high as low. MgO's was about 3 eV too low, and that of an oxide of Al and Ti 1.5 eV too high. So a change in the barrier for electrons between insulators was no better than predicting none.", "caveats": ["By our own rule, a cell is partly crystallised if its cations' strongest Bragg peak is over half a perfect crystal's. Glassy ones have 0.15 to 0.4 of it, and some lie between.", "The hybrid's gaps of these glasses can miss those of real films by about 2 eV either way. Silica's is 9.9 eV against a measured 8.9 (Afanas'ev and Stesmans, 2000), and MgO's barriers on GaN are 2.3 eV for holes and 0.1 for electrons, against a measured 1.2 and 2.8 (Supardan and colleagues, 2019)."], "percent_of_stacks_with_a_gap": 100.0, "channel_gap_ev": 3.137, "values": {"electron_barrier_ev": -0.332, "hole_barrier_ev": 2.11, "insulator_gap_ev": 4.915, "density_g_cm3": 3.324, "optical_permittivity": 4.482}, "standard_errors_of_sampling": {"electron_barrier_ev": 0.078, "hole_barrier_ev": 0.062, "insulator_gap_ev": 0.058, "density_g_cm3": 0.024, "optical_permittivity": 0.037}, "tests_of_the_structures": {"stacks": {"calculated": 10, "passed": 10}, "cells_of_the_glass": {"calculated": 6, "passed": 6}}, "definitions": "The barrier for holes is the channel's valence edge less the insulator's, and that for electrons is the insulator's conduction edge less the channel's. By our own rule, the glass's valence edge passes over one filled level for every 20 anions, which in oxides usually puts it 0.2 to 0.7 eV under the highest, and with nitrogen can put it further. Its conduction edge passes over up to as many empty levels that are spread over fewer than ten atoms.", "run_times": ["r²SCAN and HSE06 on the channel's crystal in our DFT code (8 atoms): 8 s on 16 vCPUs (Intel Xeon).", "melt and quench of the insulator on the channel with PET-MAD, 10 runs (283 atoms): 790 to 1,764 s each on 16 vCPUs (AMD EPYC, Intel Xeon).", "r²SCAN relaxation of the stack in our DFT code, 10 runs (379 atoms): 223 to 620 s each on 16 vCPUs (AMD EPYC, Intel Xeon).", "melt, quench and vibrations of the glass with PET-MAD, on its energy's gradient, 6 runs (106 atoms): 3,785 to 3,989 s each on 4 vCPUs (AMD EPYC).", "r²SCAN relaxation of the glass in our DFT code, 6 runs (106 atoms): 157 to 917 s each on 16 vCPUs (AMD EPYC, Intel Xeon).", "levels of the glass in our DFT code, once with HSE06 and twice with dielectric-dependent PBE0, 6 runs (106 atoms): 268 to 999 s each on 16 vCPUs (AMD EPYC, Intel Xeon)."]}